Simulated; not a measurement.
{"formula": "Sc4Ni2IrCu", "space_group": "R-3m", "property": "Bader charges", "method": {"name": "r²SCAN, with Bader's analysis of the density", "program": "our DFT code", "known_error": "In our tests on over 100 crystals, our DFT code's and VASP's mean charges of an element differed by 0.01 e in the median, and by about 0.3 e at most, in perchlorates, where our DFT code's match a calculation with all the electrons."}, "notes": ["A Bader charge is not an oxidation state: in a salt it's usually smaller, and in an alloy it also counts how the atoms share the space.", "Our own script averages the atoms' charges, and gives any maximum of the density on a bond between two like atoms of a non-metal or metalloid to those atoms.", "Electrons between the atoms, as in an electride, count as an atom's unless the density has a maximum there.", "The values leave out spin–orbit coupling."], "structure": {"cell": {"a": 4.504, "c": 22.176}, "sites": [["Sc", "6c", 0, 0, 0.1241], ["Sc", "6c", 0, 0, 0.3747], ["Ni", "6c", 0, 0, 0.2516], ["Ir", "3a", 0, 0, 0], ["Cu", "3b", 0, 0, 0.5]], "relaxed_in": "r²SCAN", "starting_structure": "a calculated one from the Alexandria database"}, "values": {"mean_charges_e": {"Sc": 1.53, "Ni": -1.29, "Ir": -2.26, "Cu": -1.29}, "mean_basin_volumes_Å3": {"Sc": 10.6, "Ni": 19.9, "Ir": 26.9, "Cu": 20.6}}, "ground_state": {"method": "r²SCAN", "program": "our DFT code", "energy_above_hull_meV_per_atom": 2, "magnetic_order": "none"}, "run_times": {"this_property": ["Our DFT code, r²SCAN single point with Bader charges (8 atoms, 864 k-points): 28 s on 4 vCPUs (AMD EPYC)."]}}